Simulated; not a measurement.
{"formula": "VCoSn", "space_group": "F-43m", "property": "lattice thermal conductivity", "of": {"temperature_K": 300}, "method": {"name": "the phonons' Boltzmann equation with three-phonon, four-phonon and isotope scattering, and wave-like tunnelling between branches, on forces from r²SCAN", "program": "The DFT code, phono3py 4.13 and FourPhonon 1.3, with our own scripts for the force constants", "known_error": "In our test of r²SCAN near 300 K on 44 crystals that are bonded in three dimensions, it lay typically 13% above single crystals' measured values and 50% above polycrystals', and one in ten was off by a factor of 2."}, "notes": ["The conductivity is a mean over directions, for the perfect lattice as it is at 0 K, whether or not that survives to this temperature.", "The force constants were fitted to the forces in 78 randomly displaced supercells, with Born charges found by perturbation theory with r²SCAN.", "The strongest bonds set the cubic forces' share, which says little of a loosely held atom.", "The carriers' medians are weighted by the heat that each mode carries, and that of the free path needn't be the product of the other two. These medians follow whichever modes still carry the heat, so more scattering can raise them.", "Branches are counted from the lowest at each wavevector.", "The phonons' mesh has 4,913 wavevectors, and a listed mode's share of the heat is that of all its equivalent wavevectors together. The modes nearest Γ also stand for the longer waves that the mesh misses, so their shares, and those of the lowest frequencies, depend on the mesh.", "Tunnelling between branches is in the conductivity, and is left out of the shares of the heat and of the medians.", "The grains' walls are taken to scatter every phonon.", "The crystal is taken as perfectly ordered, and any mixing of its elements on one kind of site, as in a solid solution, would usually lower the conductivity, and greatly if their masses differ widely.", "Wavevectors q are in the reciprocal axes of the conventional cell.", "The values leave out spin–orbit coupling.", "The remaining notes are on the crystal's structure and ground state.", "r²SCAN puts the magnetic metals Cr, Fe and Co too low in energy beside many of their compounds, so one that has been made can seem unstable, most of all where that element is among its competing phases.", "In an intermetallic compound, boride, carbide or silicide of a transition metal, the gap in r²SCAN can be too wide as well as too narrow."], "values": {"conductivity_W_per_m_K": 19, "isotopically_pure_conductivity_W_per_m_K": 20, "conductivity_in_100_nm_grains_W_per_m_K": 12, "frequency_below_which_heat_is_carried_in_100_nm_grains_cm-1": {"50%": 96, "90%": 239}, "percent_of_heat_by_the_lowest_three_branches_in_100_nm_grains": 81, "lattice_thermal_diffusivity_mm2_per_s": 8.1, "isochoric_heat_capacity_MJ_per_m3_K": 2.37, "heat_carriers": {"median_free_path_nm": 47, "median_speed_km_per_s": 2.8, "median_lifetime_ps": 16, "percent_of_heat_capacity_that_carries_half_the_heat": 3.2}, "frequency_below_which_heat_is_carried_cm-1": {"50%": 84, "90%": 225}, "percent_of_heat_by_frequency_cm-1": {"0 to 25": 5, "25 to 50": 17, "50 to 75": 17, "75 to 100": 27, "100 to 125": 16, "125 to 150": 5, "150 to 175": 1, "175 to 200": 0, "200 to 225": 3, "225 to 250": 6, "over 250": 4}, "percent_of_heat_by_branch": {"1": 24, "2": 34, "3": 29, "4": 3, "5": 3, "6": 3, "7 to 9": 3}, "modes_that_carry_the_most_heat": [{"branch": 3, "at": "q = (1/17, 1/17, 1/17)", "equivalent_wavevectors": 8, "frequency_cm-1": 33, "speed_km_per_s": 5.5, "lifetime_ps": 130, "percent_of_heat": 5.1}, {"branch": 3, "at": "q = (3/17, 1/17, 1/17)", "equivalent_wavevectors": 24, "frequency_cm-1": 64, "speed_km_per_s": 5.5, "lifetime_ps": 29, "percent_of_heat": 2.5}, {"branch": 3, "at": "q = (2/17, 0, 0)", "equivalent_wavevectors": 6, "frequency_cm-1": 40, "speed_km_per_s": 5.9, "lifetime_ps": 68, "percent_of_heat": 2.2}, {"branch": 3, "at": "q = (4/17, 2/17, 0)", "equivalent_wavevectors": 24, "frequency_cm-1": 84, "speed_km_per_s": 5.3, "lifetime_ps": 23, "percent_of_heat": 1.6}, {"branch": 1, "at": "q = (1/17, 1/17, 1/17)", "equivalent_wavevectors": 8, "frequency_cm-1": 18, "speed_km_per_s": 3.1, "lifetime_ps": 120, "percent_of_heat": 1.6}, {"branch": 2, "at": "q = (1/17, 1/17, 1/17)", "equivalent_wavevectors": 8, "frequency_cm-1": 18, "speed_km_per_s": 3.1, "lifetime_ps": 120, "percent_of_heat": 1.6}, {"branch": 2, "at": "q = (3/17, 1/17, 1/17)", "equivalent_wavevectors": 24, "frequency_cm-1": 33, "speed_km_per_s": 3.3, "lifetime_ps": 52, "percent_of_heat": 1.6}, {"branch": 3, "at": "q = (3/17, 3/17, 1/17)", "equivalent_wavevectors": 24, "frequency_cm-1": 79, "speed_km_per_s": 4.9, "lifetime_ps": 24, "percent_of_heat": 1.5}], "heat_capacity_weighted_anharmonic_linewidth_percent_of_frequency": 0.63, "cubic_forces_at_classical_thermal_displacements_percent_of_harmonic": 14, "four_phonon_percent_of_heat_carrying_phonons_scattering": 8, "tunnelling_percent_of_conductivity": 1}, "structure": {"cell": {"a": 5.762}, "sites": [["V", "4a", 0, 0, 0], ["Co", "4c", 0.25, 0.25, 0.25], ["Sn", "4b", 0.5, 0.5, 0.5]], "relaxed_in": "r²SCAN", "starting_structure": "a calculated one from the Alexandria database"}, "ground_state": {"method": "r²SCAN", "program": "dft", "energy_above_hull_meV_per_atom": 11, "magnetic_order": "none"}, "notes_on_the_results": {"notes": ["The conductivity would be 10% higher without four-phonon scattering, and 3% lower in the relaxation-time approximation.", "Our own correction for the longest sound waves, which phono3py's mesh samples poorly, gives 6% of the conductivity.", "By the fitted force constants, the lowest optical mode at Γ is 228 cm⁻¹, with 70% of its kinetic energy on V and 30% on Sn; and the lowest mode of the waves that double the cell, at X, is 76 cm⁻¹, moving the atoms mostly across the wavevector, with 60% of its kinetic energy on Sn, 24% on Co and 16% on V. A mode can be low because its atoms are heavy, so these shares needn't show which atom is held most loosely.", "A separate calculation of its harmonic spectrum, by frozen waves, found no imaginary mode at its own wavevectors."]}, "run_times": {"this_property": ["Drawing of randomly displaced supercells: 1 s on 4 vCPUs (Intel Xeon).", "r²SCAN single point, 78 runs: from 14 s (18 atoms, 18 k-points) to 36 s (30 atoms, 18 k-points) on 4 vCPUs (AMD EPYC), summing to 31 min.", "r²SCAN single point, 4 runs (30 atoms): from 19 s (36 k-points) to 26 s (48 k-points) on 16 vCPUs (AMD EPYC), summing to 94 s.", "r²SCAN DFPT permittivity and Born charges with their ground state (3 atoms, 8×8×8 k-mesh, further k-points of its own for the field's response): 7 s on 4 vCPUs (AMD EPYC).", "phono3py and FourPhonon, phonon Boltzmann transport with three-phonon scattering and randomly sampled four-phonon processes, after a fit of force constants to given forces (3 atoms, 4,913 three-phonon q-points): 87 s on 16 vCPUs (AMD EPYC).", "Together these used 2.9 vCPU-hours."]}}